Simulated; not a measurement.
{"material": "amorphous SiO₂/largely crystalline HfO₂ with an oxide layer of 75% Na and 25% Ga", "family": "dipole layers between amorphous silica and largely crystalline hafnia", "design": {"dopant": "Ga", "codopant": "Na", "share": 75}, "added_cations_1e14_per_cm2": {"Ga": 1.81, "Na": 5.44}, "method": "Learned potentials made this structure. NEP89 quenched the two films, and PET-MAD relaxed them, and then, with every mass set to 25 u, melted the middle of the stack at 5000 K, held it at 3200 K for 4.5 ps, cooled it to 1400 K in 9 ps and then to 100 K, and relaxed it. r²SCAN at 500 eV (PAW, Γ point, dipole correction) then relaxed it for up to 12 steps, towards 0.12 eV/Å. Atoms tagged 0 stayed where the potentials put them, and those tagged 2 moved as one body. The undoped stacks' and crystalline oxides' values were calculated beforehand in the DFT code, with the same PAW files. A threshold shift is the vacuum step of a blank, which is the same stack with a layer of HfO₂, less this stack's.", "check_against_measurements": "This method missed its check: for six elements, differences between mean shifts were 0.32 V off, where 0.25 was allowed and predicting no change gives 0.44. That supports a large change's direction, and not its size. The other quantities are unchecked. No measured shift was compared for Ga. No measured shift was compared for Na.", "limits": "There is no silicon channel, gate metal or fixed charge, and the layer was put at the interface by hand. The potentials have no explicit long-range electrostatics. PET-MAD's energies favour large dipoles more than r²SCAN's do, so it probably exaggerates differences between layers. The slab's free faces can set its gap. The melt's height is fixed by an assumed volume for each oxide, which the added thickness mostly repeats.", "note": "This is one small glass. Its step scatters from glass to glass by 0.6 to 1.2 V, depending on the layer, so only the mean of many is a prediction. A state's shares are as the DFT code divides it among the atoms, and another division would give other shares.", "zero_of_the_shifts": "The blank only adds HfO₂ to HfO₂, which should shift nothing, yet its vacuum step lies 0.26 ± 0.05 V from that of the stack with no layer, for an unknown cause. So the zero of these shifts is unsure by about that much, and those from the blank were mostly more negative than the measured ones.", "threshold_shift_of_all_cells_V": {"mean": -1.174, "standard_error": 0.081, "cells": 125, "mean_from_the_stack_with_no_layer": -0.91}, "r2SCAN": {"vacuum_step_hafnia_less_silica_eV": -1.222, "slab_gap_eV": 3.822, "highest_filled_state_shares": {"O": 0.92, "Si": 0.05, "Hf": 0.0, "Ga": 0.0, "Na": 0.02}, "lowest_empty_state_shares": {"O": 0.37, "Si": 0.0, "Hf": 0.63, "Ga": 0.0, "Na": 0.0}, "threshold_shift_V": 0.119, "largest_force_left_eV_per_angstrom": 0.111, "dopants": {"Ga": {"effective_coordination_number": 3.75, "oxygen_bond_angstrom": 1.835, "share_of_its_oxygens_on_Si": 0.88, "share_of_its_oxygens_on_Hf": 0.25}, "Na": {"effective_coordination_number": 3.64, "oxygen_bond_angstrom": 2.363, "share_of_its_oxygens_on_Si": 0.48, "share_of_its_oxygens_on_Hf": 0.57}}, "Si_O_Si_bridges": 40, "oxygens_on_one_Si": 16, "O_O_bonds": 0}, "structure_from_the_learned_potentials": {"cell_angstrom": [10.5, 10.5, 28.0], "elements": "O Si O Si O O Si Si O Si O Si O O O O Si O O O O Si Si O O O Si O O O O O Si O O O O Si O O O O Si O O Si Si Si O O O Si O O Si O O O O O O Si Si O O O O O Si Si Si Si O O O O O Hf O Hf O Hf O O O O Hf O O O Hf O O O Hf Hf O O O O O Hf O O O Hf O O O O O Hf Hf Hf Hf Hf Hf O O Hf O O O O Hf Hf O Hf O O Hf O Hf O O O O Hf Hf Hf O O O O Ga O Na Na O Na Na O O Na O O Na Ga", "tags": "11000111100000111010100001100110101010001001010000001100100111111111110012121112111122121221121111122122122212211212212221221212222211112212121111111111111111", "positions_angstrom": [[6.565, 3.886, 11.574], [8.304, 2.224, 13.652], [5.775, 4.204, 5.386], [0.482, 7.724, 6.029], [7.397, 4.171, 7.396], [2.989, 3.559, 9.723], [5.685, 9.878, 10.929], [1.313, 8.529, 17.131], [8.032, 1.828, 12.07], [7.151, 4.893, 5.949], [1.87, 5.605, 8.264], [2.647, 4.184, 8.275], [4.549, 8.046, 6.287], [10.038, 4.964, 7.26], [6.871, 2.436, 9.477], [7.602, 5.322, 9.604], [6.523, 6.484, 9.56], [0.224, 9.252, 5.485], [7.576, 7.73, 9.607], [6.677, 8.81, 7.4], [6.196, 6.405, 13.388], [1.114, 0.074, 5.937], [10.056, 5.0, 5.629], [2.691, 8.866, 8.19], [0.391, 0.531, 7.305], [2.508, 5.288, 11.62], [2.684, 3.72, 11.336], [0.072, 7.45, 7.604], [1.223, 1.496, 5.156], [10.211, 5.879, 9.776], [1.664, 3.612, 14.505], [8.544, 4.627, 5.125], [2.85, 9.151, 9.774], [0.797, 4.043, 5.149], [1.406, 2.721, 11.578], [3.434, 2.932, 5.44], [6.846, 10.14, 9.799], [5.918, 7.465, 6.918], [4.088, 4.281, 7.539], [10.306, 6.548, 5.147], [2.263, 8.696, 15.854], [8.363, 1.619, 7.49], [0.286, 5.98, 8.285], [9.065, 3.56, 10.503], [2.669, 10.062, 5.99], [5.426, 7.257, 12.248], [9.507, 0.617, 8.113], [7.537, 9.067, 8.745], [5.611, 6.534, 8.21], [2.092, 7.518, 5.977], [8.942, 9.605, 8.218], [4.738, 3.371, 6.343], [5.244, 0.801, 11.599], [9.88, 1.146, 9.578], [7.131, 2.637, 7.88], [1.788, 3.089, 7.402], [8.757, 5.696, 12.03], [5.706, 2.26, 7.113], [6.842, 6.506, 5.981], [3.87, 7.335, 12.657], [2.186, 0.081, 10.098], [7.617, 2.88, 10.896], [2.426, 6.937, 11.954], [4.449, 9.363, 10.023], [3.917, 2.988, 12.118], [2.366, 7.822, 10.553], [5.526, 6.497, 10.81], [1.226, 7.278, 12.873], [4.422, 1.588, 12.814], [8.948, 5.174, 10.519], [1.808, 2.898, 5.765], [3.081, 8.616, 6.625], [5.223, 1.688, 14.191], [2.008, 9.054, 22.871], [8.396, 8.113, 18.504], [5.508, 9.052, 22.867], [4.16, 0.539, 16.685], [0.309, 5.881, 18.494], [6.06, 8.759, 12.032], [3.759, 2.655, 22.433], [9.168, 7.423, 14.487], [3.964, 1.172, 18.56], [0.297, 9.759, 17.313], [7.294, 9.196, 16.334], [3.761, 4.124, 21.042], [7.261, 4.123, 21.051], [6.258, 0.394, 15.468], [2.017, 6.611, 22.816], [0.304, 0.381, 12.416], [0.258, 4.127, 21.055], [7.258, 2.65, 22.438], [7.648, 6.162, 16.77], [5.415, 10.461, 19.261], [9.008, 6.61, 22.823], [1.138, 1.849, 13.508], [0.168, 0.72, 18.633], [2.12, 0.406, 19.169], [2.212, 8.078, 18.425], [2.118, 5.265, 19.246], [2.012, 3.803, 22.863], [7.262, 1.398, 20.852], [7.272, 6.534, 18.698], [3.767, 6.652, 20.857], [0.251, 1.401, 20.857], [0.197, 7.301, 17.051], [5.511, 5.242, 21.339], [0.256, 9.373, 21.058], [7.261, 6.651, 20.861], [7.852, 0.929, 14.485], [3.757, 9.372, 21.051], [9.006, 3.802, 22.871], [1.258, 2.984, 16.308], [3.82, 4.322, 18.49], [3.76, 7.904, 22.444], [8.73, 7.776, 16.23], [0.258, 7.906, 22.451], [9.008, 5.243, 21.347], [10.281, 2.158, 17.461], [5.51, 1.359, 22.803], [7.259, 7.903, 22.447], [3.757, 1.398, 20.852], [4.982, 9.463, 14.762], [7.261, 9.37, 21.053], [5.51, 6.608, 22.817], [3.214, 10.271, 15.103], [0.257, 2.655, 22.441], [5.063, 2.83, 18.751], [5.51, 10.486, 21.334], [0.261, 6.653, 20.866], [9.006, 9.054, 22.875], [2.007, 10.49, 21.34], [5.506, 3.8, 22.864], [3.999, 7.27, 18.816], [5.764, 8.038, 18.44], [2.749, 2.864, 17.634], [8.846, 0.155, 19.23], [2.007, 1.363, 22.808], [9.007, 10.49, 21.341], [7.158, 9.819, 18.335], [2.012, 5.243, 21.341], [3.906, 5.964, 17.337], [9.005, 1.36, 22.814], [0.339, 4.672, 17.021], [1.603, 1.119, 15.395], [0.71, 0.934, 10.748], [8.979, 5.357, 19.181], [4.518, 1.777, 9.535], [8.65, 4.155, 16.074], [6.872, 1.006, 17.287], [0.047, 5.667, 13.677], [10.071, 8.727, 12.886], [7.631, 3.67, 14.117], [3.056, 0.746, 13.212], [7.303, 2.544, 18.939], [9.846, 2.522, 14.063], [5.437, 5.514, 19.267], [5.22, 7.241, 15.343], [7.227, 4.977, 12.886]]}, "structure_after_r2SCAN": {"cell_angstrom": [10.5, 10.5, 28.0], "elements": "O Si O Si O O Si Si O Si O Si O O O O Si O O O O Si Si O O O Si O O O O O Si O O O O Si O O O O Si O O Si Si Si O O O Si O O Si O O O O O O Si Si O O O O O Si Si Si Si O O O O O Hf O Hf O Hf O O O O Hf O O O Hf O O O Hf Hf O O O O O Hf O O O Hf O O O O O Hf Hf Hf Hf Hf Hf O O Hf O O O O Hf Hf O Hf O O Hf O Hf O O O O Hf Hf Hf O O O O Ga O Na Na O Na Na O O Na O O Na Ga", "tags": "11000111100000111010100001100110101010001001010000001100100111111111110012121112111122121221121111122122122212211212212221221212222211112212121111111111111111", "positions_angstrom": [[6.518, 3.857, 11.566], [8.141, 2.107, 13.696], [5.775, 4.204, 5.386], [0.482, 7.724, 6.029], [7.397, 4.171, 7.396], [2.961, 3.539, 9.717], [5.64, 9.815, 10.944], [0.996, 8.445, 17.104], [7.96, 1.778, 12.085], [7.151, 4.893, 5.949], [1.87, 5.605, 8.264], [2.647, 4.184, 8.275], [4.549, 8.046, 6.287], [10.038, 4.964, 7.26], [6.879, 2.424, 9.477], [7.603, 5.306, 9.606], [6.531, 6.476, 9.553], [0.224, 9.252, 5.485], [7.59, 7.717, 9.59], [6.677, 8.81, 7.4], [6.104, 6.325, 13.402], [1.114, 0.074, 5.937], [10.056, 5.0, 5.629], [2.691, 8.866, 8.19], [0.391, 0.531, 7.305], [2.423, 5.216, 11.629], [2.594, 3.656, 11.316], [0.072, 7.45, 7.604], [1.223, 1.496, 5.156], [10.2, 5.849, 9.779], [1.402, 3.558, 14.431], [8.544, 4.627, 5.125], [2.83, 9.068, 9.782], [0.797, 4.043, 5.149], [1.314, 2.654, 11.519], [3.434, 2.932, 5.44], [6.804, 10.103, 9.82], [5.918, 7.465, 6.918], [4.088, 4.281, 7.539], [10.306, 6.548, 5.147], [1.895, 8.574, 15.775], [8.363, 1.619, 7.49], [0.286, 5.98, 8.285], [9.042, 3.545, 10.563], [2.669, 10.062, 5.99], [5.393, 7.202, 12.249], [9.507, 0.617, 8.113], [7.537, 9.067, 8.745], [5.611, 6.534, 8.21], [2.092, 7.518, 5.977], [8.942, 9.605, 8.218], [4.738, 3.371, 6.343], [5.137, 0.715, 11.628], [9.857, 1.158, 9.571], [7.131, 2.637, 7.88], [1.788, 3.089, 7.402], [8.705, 5.684, 12.052], [5.706, 2.26, 7.113], [6.842, 6.506, 5.981], [3.819, 7.24, 12.632], [2.152, -0.024, 10.153], [7.593, 2.855, 10.918], [2.358, 6.863, 11.931], [4.426, 9.244, 10.053], [3.813, 2.902, 12.094], [2.324, 7.719, 10.519], [5.529, 6.478, 10.8], [1.184, 7.232, 12.878], [4.252, 1.49, 12.81], [8.933, 5.162, 10.541], [1.808, 2.898, 5.765], [3.081, 8.616, 6.625], [4.991, 1.628, 14.211], [1.583, 8.978, 22.825], [8.028, 8.008, 18.506], [5.083, 8.976, 22.821], [3.798, 0.408, 16.649], [-0.139, 5.673, 18.443], [6.028, 8.708, 12.062], [3.334, 2.578, 22.387], [9.056, 7.426, 14.546], [3.541, 1.085, 18.499], [-0.086, 9.636, 17.244], [7.004, 9.128, 16.335], [3.336, 4.048, 20.996], [6.836, 4.046, 21.005], [5.968, 0.268, 15.454], [1.592, 6.535, 22.77], [0.142, 0.312, 12.36], [-0.167, 4.051, 21.008], [6.833, 2.574, 22.392], [7.411, 6.063, 16.755], [4.992, 10.389, 19.216], [8.583, 6.534, 22.776], [0.96, 1.775, 13.434], [-0.249, 0.614, 18.563], [1.692, 0.367, 19.124], [1.997, 8.18, 18.36], [1.689, 5.181, 19.182], [1.587, 3.726, 22.817], [6.838, 1.321, 20.806], [6.886, 6.437, 18.637], [3.342, 6.576, 20.811], [-0.174, 1.325, 20.81], [-0.078, 7.184, 17.138], [5.086, 5.165, 21.293], [-0.169, 9.296, 21.011], [6.836, 6.574, 20.814], [7.565, 0.832, 14.475], [3.332, 9.296, 21.004], [8.582, 3.725, 22.825], [0.819, 2.862, 16.179], [3.382, 4.246, 18.38], [3.335, 7.827, 22.398], [8.45, 7.726, 16.248], [-0.167, 7.829, 22.405], [8.584, 5.166, 21.301], [9.859, 2.024, 17.371], [5.085, 1.282, 22.757], [6.834, 7.826, 22.401], [3.332, 1.321, 20.805], [4.668, 9.348, 14.724], [6.836, 9.293, 21.007], [5.085, 6.532, 22.771], [2.901, 10.143, 15.062], [-0.168, 2.578, 22.395], [4.613, 2.757, 18.687], [5.084, 10.41, 21.288], [-0.164, 6.577, 20.819], [8.582, 8.977, 22.829], [1.582, 10.413, 21.294], [5.081, 3.724, 22.818], [3.654, 7.192, 18.771], [5.407, 7.959, 18.413], [2.3, 2.792, 17.535], [8.446, 0.064, 19.191], [1.582, 1.286, 22.762], [8.582, 10.414, 21.295], [6.763, 9.723, 18.327], [1.587, 5.167, 21.295], [3.495, 5.907, 17.253], [8.58, 1.283, 22.768], [-0.104, 4.544, 16.917], [1.351, 1.025, 15.316], [0.672, 0.848, 10.721], [8.534, 5.199, 19.155], [4.592, 1.863, 9.608], [8.222, 3.949, 16.213], [6.486, 0.918, 17.276], [-0.019, 5.691, 13.841], [9.951, 8.629, 12.885], [7.522, 3.585, 14.117], [2.864, 0.675, 13.168], [6.833, 2.47, 18.911], [9.676, 2.298, 14.205], [5.016, 5.433, 19.203], [4.248, 6.962, 15.039], [7.179, 4.931, 12.899]]}, "run_times": ["melt and quench of 2 cells with the learned potential PET-MAD, 64 runs (158 atoms): 2,685 to 6,241 s each on 4 vCPUs (AMD EPYC, Intel Xeon).", "r²SCAN relaxation, 125 runs (158 atoms): 138 to 780 s each on 16 vCPUs (AMD EPYC, Intel Xeon).", "HSE06 single point, 4 runs (158 atoms): 514 to 1,085 s each on 16 vCPUs (AMD EPYC, Intel Xeon)."]}